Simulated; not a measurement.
{"formula": "SiBrCl", "space_group": "Cc", "property": "band gap", "method": {"name": "HSE06, without phonons or spin–orbit coupling, but for the values that name the coupling", "program": "dft", "known_error": "In our tests on 150 semiconductors to which it gave 1 to 4 eV, HSE06 missed the measured gap by 0.3 eV on average, and was up to about 1 eV too narrow in ionic ones."}, "notes": ["Coordinates of k are in the reciprocal axes of the conventional cell."], "structure": {"cell": {"a": 6.947, "b": 14.488, "c": 3.964, "beta": 105.84}, "sites": [["Si", "4a", 0, 0.0438, 0], ["Br", "4a", 0.269, 0.1327, 0.1251], ["Cl", "4a", 0.2442, 0.3778, 0.3797]], "relaxed_in": "r²SCAN+rVV10", "starting_structure": "a calculated one from the Alexandria database"}, "values": {"band_gap_eV": 2.71, "gap_type": "direct", "valence_top_at": "zone-boundary point k = (0, 1, 0)", "conduction_bottom_at": "zone-boundary point k = (0, 1, 0)", "least_direct_gap_eV": 2.71, "band_gap_with_spin_orbit_eV": 2.71}, "ground_state": {"method": "r²SCAN+rVV10", "program": "dft", "energy_above_hull_meV_per_atom": 77, "band_gap_eV": 2.05, "magnetic_order": "none"}, "notes_on_the_results": {"notes": ["Spin–orbit coupling doesn't change the gap in r²SCAN on this structure, and so is taken not to change HSE06's."]}, "run_times": {"this_property": ["HSE06 single point with band energies (6 atoms, 48 k-points, bands at 1 k-point): 6 s on 16 vCPUs (Intel Xeon).", "r²SCAN single point, 2 runs (6 atoms): 13 s (48 k-points) and 15 s (240 k-points) on 4 vCPUs (Intel Xeon).", "r²SCAN single point with band energies, 2 runs (6 atoms, 48 k-points): 7 s (bands at 5 k-points) and 30 s (bands at 119 k-points) on 4 vCPUs (Intel Xeon).", "r²SCAN+SOC single point with band energies (6 atoms, 48 k-points, with a search for the band edges over many further k-points): 16 s on 16 vCPUs (Intel Xeon).", "Together these used 10 vCPU-minutes.", "Of these, the runs added for a study of the band edges with spin–orbit coupling (methods run: r²SCAN, r²SCAN+SOC) used 8.6 vCPU-minutes.", "A calculation may also rest on runs that weren't added for it."]}}